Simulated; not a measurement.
{"formula": "Cs3PbIn3Br8", "space_group": "R-3m", "property": "spin–orbit splittings at the band edges", "method": {"name": "r²SCAN with spin–orbit coupling", "program": "dft", "known_error": "In our tests on 11 semiconductors with no atom heavier than tellurium, r²SCAN's split-off energies were typically 5% under the measured ones (in Carrier and Wei, arXiv:cond-mat/0403409), while its gaps are usually too narrow, and its spin splittings have had only one test against measurement (Sakano et al., arXiv:1205.3005)."}, "notes": ["The bands, and so the gap, were made self-consistent with spin–orbit coupling, with no atom moved.", "The crystal has an inversion, which with time reversal keeps every level twofold, so no band's spins are split.", "The ground state's gap with the coupling is from another run, whose band edges were sought in another way.", "Coordinates of k are in the reciprocal axes of the conventional cell.", "The remaining notes are on the crystal's structure and ground state.", "Without spin–orbit coupling, the gap in r²SCAN+rVV10 of a halide of Tl or Pb is typically about 10% too narrow.", "With spin–orbit coupling a gap in r²SCAN+rVV10 is usually too narrow, so it needn't be nearer the real one than the gap without."], "structure": {"cell": {"a": 9.425, "c": 25.006}, "sites": [["Cs", "9d", 0.5, 0, 0.5], ["Pb", "3a", 0, 0, 0], ["In", "9e", 0.5, 0, 0], ["Br", "6c", 0, 0, 0.2584], ["Br", "18h", 0.1534, 0.8466, 0.0696]], "relaxed_in": "r²SCAN+rVV10", "starting_structure": "a calculated one from the Alexandria database"}, "values": {"r²SCAN_gap_without_the_coupling_eV": 2.76, "r²SCAN_gap_with_the_coupling_eV": 2.51, "valence_top_at": "zone-boundary point k = (0.5, 0, 0.5)", "conduction_bottom_at": "zone-boundary point k = (0, 0, 1.5)", "valence_spin_splitting_meV": 0, "valence_spin_splitting_coefficient_α_eV_Å": 0, "conduction_spin_splitting_meV": 0, "conduction_spin_splitting_coefficient_α_eV_Å": 0}, "ground_state": {"method": "r²SCAN+rVV10", "program": "dft", "energy_above_hull_meV_per_atom": 89, "magnetic_order": "none"}, "notes_on_the_results": {"notes": ["Without the coupling, the valence edge at the zone-boundary point k = (0.5, 0, 0.5) has three levels within 120 meV. With it, the second pair of levels there lies 74 meV lower than the first, and the third 117 meV lower. The closest fit to one threefold level has a split-off energy of under 1 meV. That doesn't count as a value, since unrelated levels can fit so small an energy by chance.", "Without the coupling, the conduction edge isn't a threefold level that lies clear of the other bands, so it gets no split-off energy."]}, "run_times": {"this_property": ["r²SCAN single point, 2 runs (15 atoms): 10 s (16 k-points) and 16 s (4×4×4 k-mesh) on 4 vCPUs (Intel Xeon).", "r²SCAN single point with band energies (15 atoms, 16 k-points, bands at 26 k-points): 4 s on 16 vCPUs (AMD EPYC).", "r²SCAN single point with band energies (15 atoms, 16 k-points, bands at 16 k-points): 33 s on 4 vCPUs (Intel Xeon).", "r²SCAN+SOC single point with band energies (15 atoms, 16 k-points, with a search for the band edges over many further k-points): 22 s on 16 vCPUs (Intel Xeon).", "Together these used 11 vCPU-minutes."]}}